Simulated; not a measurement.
{"formula": "BaAg2F8", "space_group": "I-4", "property": "dielectric response", "method": {"name": "r²SCAN perturbation theory, at 0 K", "program": "dft", "known_error": "In our tests against measurements, in r²SCAN, electronic permittivities under 5, in transition metals' compounds, were typically 10% off (4 crystals), and static ones under 20 were 4% off (85, mostly measured at room temperature)."}, "notes": ["The indices and the reflectance, at normal incidence, hold well below the gap and above the vibrations, and the polarisability is by Clausius and Mossotti's relation. A single permittivity is a mean over directions, and the single index and the reflectance follow from the mean electronic permittivity. The principal indices are listed lowest first, and the birefringence is their spread.", "Tensors have x along a and y in the plane of a and b, and a Born tensor is that of the atom at its site's listed position, with a row for each direction of the field. An element's sites are numbered in the structure's order.", "The listed frequencies are harmonic, at Γ and transverse, with each degenerate set given once. Stability away from Γ wasn't calculated.", "The static permittivity is for a cell that keeps its shape, so it leaves out any part from a piezoelectric strain.", "The remaining notes are on the crystal's structure and ground state.", "In our tests on oxides and fluorides of Cu or Ag that is beyond divalent, the gap in r²SCAN was typically 45 to 65% narrower than HSE06's, which may itself be too wide."], "structure": {"cell": {"a": 9.769, "c": 7.175}, "sites": [["Ag", "8g", 0.1607, 0.2166, 0.6182], ["Ba", "2a", 0, 0, 0], ["Ba", "2c", 0, 0.5, 0.25], ["F", "8g", 0.0213, 0.827, 0.7011], ["F", "8g", 0.041, 0.7822, 0.2878], ["F", "8g", 0.105, 0.6065, 0.9562], ["F", "8g", 0.1577, 0.2482, 0.025]], "relaxed_in": "r²SCAN", "starting_structure": "a guess, made by putting other elements into another crystal's structure, and relaxing or resizing it with learned potentials"}, "values": {"static_permittivity": 6.44, "electronic_permittivity": 2.84, "ionic_permittivity": 3.6, "refractive_index": 1.68, "principal_refractive_indices": [1.563, 1.742, 1.742], "birefringence": 0.179, "reflectance_below_the_gap": 0.065, "electronic_polarisability_Å3_per_formula_unit": 15.5, "static_permittivity_tensor": [[6.89, 0, 0], [0, 6.89, 0], [0, 0, 5.54]], "electronic_permittivity_tensor": [[3.03, 0, 0], [0, 3.03, 0], [0, 0, 2.44]], "born_charges_e": [{"site": "Ag", "mean": 2.2, "tensor": [[2.49, -0.04, -0.22], [0.08, 2.56, -0.38], [-0.24, -0.54, 1.56]]}, {"site": "Ba1", "mean": 2.84, "tensor": [[2.68, 0.29, 0], [-0.29, 2.68, 0], [0, 0, 3.14]]}, {"site": "Ba2", "mean": 2.96, "tensor": [[2.97, 0.34, 0], [-0.34, 2.97, 0], [0, 0, 2.95]]}, {"site": "F1", "mean": -0.86, "tensor": [[-1.26, -0.28, -0.25], [-0.26, -0.52, -0.2], [-0.19, -0.2, -0.81]]}, {"site": "F2", "mean": -0.91, "tensor": [[-1.27, -0.34, -0.21], [-0.21, -0.78, -0.08], [-0.21, -0.1, -0.69]]}, {"site": "F3", "mean": -0.92, "tensor": [[-1.41, -0.37, 0.55], [-0.32, -0.53, 0.32], [0.5, 0.29, -0.83]]}, {"site": "F4", "mean": -0.95, "tensor": [[-1.43, -0.37, -0.27], [-0.38, -0.66, -0.06], [-0.26, -0.11, -0.75]]}], "infrared_active_frequencies_cm-1": [39, 48, 54, 61, 73, 84, 88, 97, 103, 112, 134, 141, 149, 171, 201, 203, 215, 229, 241, 246, 261, 261, 270, 274, 487, 489, 530, 531, 579, 586, 607, 609], "permittivity_that_each_adds": [0.16, 0.11, 0.03, 0.85, 0.18, 0.27, 0.14, 0.01, 0.18, 0.22, 0.25, 0.05, 0.17, 0.0, 0.05, 0.12, 0.19, 0.02, 0.09, 0.08, 0.0, 0.01, 0.02, 0.0, 0.01, 0.0, 0.01, 0.0, 0.25, 0.01, 0.03, 0.07], "other_optical_frequencies_cm-1": [56, 79, 85, 105, 116, 150, 195, 226, 249, 262, 289, 483, 534, 575, 614], "highest_polar_longitudinal_frequency_cm-1": 637}, "ground_state": {"method": "r²SCAN", "program": "dft", "energy_above_hull_meV_per_atom": 0, "magnetic_order": "none"}, "notes_on_the_results": {"notes": ["Of the 3.60 that the ions add to the mean permittivity, 0.85 comes from the vibration at 61 cm⁻¹ (kinetic energy 50% Ba, 28% Ag and 22% F). The lowest vibration that adds 0.1 or more is at 39 cm⁻¹ (51% F and 42% Ag), and adds 0.16. The polar vibrations' mean frequency, weighted by what each adds and taken over inverse squares, is 80 cm⁻¹.", "The lowest optical vibration's kinetic energy is 51% F and 42% Ag, and the highest one's 77% F and 23% Ag."]}, "run_times": {"this_property": ["r²SCAN DFPT Γ-point phonons, permittivity and Born charges with their ground state (22 atoms, 45 k-points, further k-points of its own for the field's response): 1.9 min on 16 vCPUs (Intel Xeon)."]}}